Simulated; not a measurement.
{"formula": "CsMnAmSe3", "space_group": "Cmcm", "property": "Bader charges", "method": {"name": "r²SCAN+rVV10, with Bader's analysis of the density", "program": "our DFT code", "known_error": "In our tests on over 100 crystals, our DFT code's and VASP's mean charges of an element differed by 0.01 e in the median, and by about 0.3 e at most, in perchlorates, where our DFT code's match a calculation with all the electrons."}, "notes": ["A Bader charge is not an oxidation state: in a salt it's usually smaller, and in an alloy it also counts how the atoms share the space.", "Our own script averages the atoms' charges, and gives any maximum of the density on a bond between two like atoms of a non-metal or metalloid to those atoms.", "The values leave out spin–orbit coupling.", "The remaining notes are on the crystal's structure and ground state.", "Nearly all the compounds of Am from which the hull is built are copies of like elements' compounds, so a missing competing phase is likelier than usual.", "A partly filled 5f shell has several states in r²SCAN, and a calculation can end in one that is up to 0.1 eV per atom above the lowest, with another gap and another ranking of the magnetic orders. In our tests against measurement, r²SCAN bound trivalent americium too weakly, by about 0.8 eV for each Am atom, and tetravalent by 0.4. So it can make americium divalent where it really isn't.", "The ground state's moments on americium are the spins alone, without the orbital moments that spin–orbit coupling brings. In trivalent americium, the usual kind, the orbital moment cancels the spin, so americium may really have no moment.", "r²SCAN puts the filled 5f levels of americium too high and the empty ones too low, so the real gap may be much wider than r²SCAN's.", "r²SCAN+rVV10 can choose the wrong magnetic order, or give one to a crystal that really has none."], "caution": "The crystal's structure or ground state is in some doubt; see the notes after the results.", "structure": {"cell": {"a": 4.289, "b": 15.556, "c": 11.255}, "sites": [["Cs", "4c", 0, 0.2604, 0.25], ["Mn", "4c", 0, 0.5387, 0.25], ["Am", "4a", 0, 0, 0], ["Se", "4c", 0, 0.9471, 0.25], ["Se", "8f", 0, 0.3798, 0.5605]], "relaxed_in": "r²SCAN+rVV10", "starting_structure": "a guess, made by putting other elements into another crystal's structure, with its cell estimated from like compounds, by learned potentials and a fit to DFT's volumes"}, "values": {"mean_charges_e": {"Cs": 0.81, "Mn": 1.03, "Am": 1.64, "Se": -1.16}, "mean_basin_volumes_Å3": {"Cs": 38.4, "Mn": 14.5, "Am": 21.1, "Se": 37.9}}, "ground_state": {"method": "r²SCAN+rVV10", "program": "our DFT code", "energy_above_hull_meV_per_atom": 19, "magnetic_order": "antiferromagnetic"}, "notes_on_the_results": {"notes": ["The remaining notes are on the crystal's structure and ground state.", "In its magnetic order, a distortion strains the crystal by up to 0.3% and shifts atoms by up to 0.04 Å, which is averaged out in the structure that is given.", "The ground state's band edges weren't searched for again with spin–orbit coupling, so its gap with that may be too wide."]}, "run_times": {"this_property": ["Our DFT code, r²SCAN+rVV10 single point with Bader charges (24 atoms, 144 k-points, spin-polarised): 2.5 min on 16 vCPUs (AMD EPYC)."]}}